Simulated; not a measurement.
{"formula": "CrV3O9", "space_group": "C2/c", "property": "surface energy and band edges", "of": {"face": "(1 1 0)", "terminations": ["O, with O at 0.46 Å and O at 0.72 Å beneath it as cut", "O, with V at 0.18 Å, O at 0.34 Å and O at 0.75 Å beneath it as cut"]}, "method": {"name": "r²SCAN+U (U = 1 eV on Cr and 1 eV on V) on a slab, with HSE06 for the band edges that are marked so", "program": "dft"}, "notes": ["The cut parts a slightly buckled plane of atoms, and a face that ends in the whole plane can have very different values.", "The cut breaks 4.6 V–O (1.66 to 1.77 Å) and 3.0 Cr–O (1.95 to 1.97 Å) bonds per nm², for the two new faces together.", "The slab's two sides differ, so its energy and stress are their means, and any pair of numbers is in the order of the terminations.", "With a U, the d or f electrons at a face may have several states, and no other was sought.", "The slab is bare and stoichiometric. A learned potential (PET-OMat) chose its cut and starting positions, from which r²SCAN+U relaxed it, with its middle held.", "The remaining notes are on the crystal's structure and ground state.", "In our tests on oxides, the gap in r²SCAN with a U missed measured ones by 0.5 eV on average, and was about as often too wide as too narrow.", "r²SCAN+U can choose the wrong magnetic order, or give one to a crystal that really has none."], "caution": "Some of these results are doubtful; see the notes after them.", "structure": {"cell": {"a": 13.934, "b": 6.939, "c": 9.947, "beta": 125.88}, "sites": [["Cr", "4c", 0.25, 0.25, 0], ["V", "4e", 0, 0.4809, 0.25], ["V", "8f", 0.1233, 0.1024, 0.1819], ["O", "4a", 0, 0, 0], ["O", "8f", 0.0745, 0.3309, 0.1967], ["O", "8f", 0.1003, 0.3832, 0.9093], ["O", "8f", 0.1645, 0.0346, 0.8443], ["O", "8f", 0.2339, 0.1266, 0.1638]], "relaxed_in": "r²SCAN+U (U = 1 eV on Cr and 1 eV on V)", "starting_structure": "a calculated one from the Alexandria database", "slab": {"atoms": 78, "thickness_A": 17.7, "surface_cell": {"a": 7.78, "b": 8.85, "gamma": 106.8}}}, "values": {"mean_surface_energy_J_per_m2": null, "ionisation_energy_eV": null, "electron_affinity_eV": null}, "ground_state": {"method": "r²SCAN+U", "program": "dft", "energy_above_hull_meV_per_atom": 16, "magnetic_order": "antiferromagnetic"}, "notes_on_the_results": {"notes": ["The slab, or the cell that it's set against, may not have kept the crystal's state of spins and orbitals, since the slab has under a quarter of that cell's gap. So its figures are unreliable, and none is given as a value."], "on_the_method": {"known_error": "None applies, since it gives no value."}}, "run_times": {"this_property": ["The learned potential PET-OMat, first guess at the structure, which DFT may not use (26 atoms): 10 s on 4 vCPUs (AMD EPYC).", "The learned potential PET-OMat, screening and relaxations of candidate slabs, 4 runs: from 92 s (at most 96 atoms, 1 face) to 14 min (at most 96 atoms, 12 faces) on 16 vCPUs, summing to 26 min.", "r²SCAN+U single point, 25 runs (spin-polarised): from 19 s (26 atoms, 30 k-points) to 58 min (78 atoms, 48 k-points, cell with vacuum) on 16 vCPUs, summing to 3.9 h.", "r²SCAN+U relaxation in a fixed cell, 10 runs (spin-polarised, cell with vacuum): from 3.4 min (52 atoms, 6 k-points, 13 steps) to 15 min (78 atoms, 25 k-points, 5 steps) on 16 vCPUs (Intel Xeon), summing to 74 min.", "r²SCAN+U single point with band energies, 5 runs (spin-polarised): from 20 s (26 atoms, 3×3×3 k-mesh, bands at 1 k-point) to 19 min (78 atoms, 49 k-points, bands at 20 k-points, cell with vacuum) on 16 vCPUs (Intel Xeon), summing to 57 min.", "HSE06 single point with band energies (26 atoms, 3×3×3 k-mesh, bands at 5 k-points, spin-polarised): 2.5 min on 16 vCPUs (Intel Xeon).", "HSE06 single point, 4 runs (spin-polarised, cell with vacuum): from 3.2 min (52 atoms, 4 k-points) to 13 min (52 atoms, 9 k-points) on 16 vCPUs (Intel Xeon), summing to 30 min.", "Together these used 112 vCPU-hours.", "These runs were for 5 cuts of its faces together."]}}